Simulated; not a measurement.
{"formula": "LaLuS3", "space_group": "Cmcm", "property": "relaxed structure and formation energy", "method": {"name": "r²SCAN", "program": "dft", "known_error": "On compounds other than oxides and halides in our tests, it missed measured formation enthalpies by 0.06 eV per atom and volumes by 1.6% on average. Its competing phases and elements may have used any of our builds. Put on one zero, their energies agreed within 0.13 meV per atom in nine of ten, but about one magnetic run in fifty ended in another state."}, "notes": ["A learned potential took the relaxation's first steps, and DFT finished it. No distortion of lower symmetry was looked for, except any that an order of spins or orbitals brings, so the crystal may be unstable against one.", "The hull is built from a list of measured and predicted phases of these elements, in the same method. Most of those were relaxed by a learned potential and then loosely by DFT, which in a few left the potential's cell as it was.", "A label such as S1 counts that element's sites, in the structure's order.", "The formation energy is relative to double hcp La, hcp Lu (ferromagnetic in r²SCAN, unlike the real metal; the moments lower that metal by about 25 meV per Lu atom) and orthorhombic S₈."], "caution": "Some of these results are doubtful; see the notes after them.", "values": {"formation_energy_eV_per_atom": -2.448, "energy_above_hull_meV_per_atom": 0, "cohesive_energy_eV_per_atom": 5.87, "band_gap_eV": 1.07, "gap_is_direct": false, "least_direct_gap_eV": 1.54, "density_g_per_cm3": 5.76, "volume_Å3_per_atom": 23.64, "magnetic_order": "none", "dimensions_of_bonding": 3, "is_polar": false, "nearest_neighbours_Å": {"Lu–S": 2.61, "La–S": 2.84}, "neighbours": {"La": "8 S (2 at 2.84, 4 at 3.03 and 2 at 3.26 Å)", "Lu": "6 S (2 at 2.61 and 4 at 2.70 Å) [LuS₆ octahedron, angles 86 to 94°]", "S1": "2 Lu at 2.61 Å and 2 La at 2.84 Å", "S2": "2 Lu at 2.70 Å (93° apart) and 3 La (2 at 3.03 and 1 at 3.26 Å)"}, "shortest_distances_of_other_pairs_Å": {"La–La": 3.92, "Lu–Lu": 3.92, "La–Lu": 4.0}, "lowest_mixture_of_other_formulas": [{"formula": "La3LuS6", "space_group": "Pnnm", "share_of_atoms": 0.5, "formation_energy_eV_per_atom": -2.486, "structure_is_by_analogy": true}, {"formula": "LaLu3S6", "space_group": "P2_1/m", "share_of_atoms": 0.5, "formation_energy_eV_per_atom": -2.388, "structure_is_from": "the Materials Project"}], "energy_above_that_mixture_meV_per_atom": -10}, "structure": {"cell": {"a": 3.921, "b": 12.634, "c": 9.545}, "sites": [["La", "4c", 0, 0.254, 0.25], ["Lu", "4a", 0, 0, 0], ["S", "4c", 0, 0.917, 0.25], ["S", "8f", 0, 0.3602, 0.5612]], "relaxed_in": "r²SCAN", "before_relaxation": {"source": "a calculated one from the Open Quantum Materials Database", "space_group": "Cmcm", "cell": {"a": 3.919, "b": 12.631, "c": 9.533}, "sites": [["La", "4c", 0, 0.2538, 0.25], ["Lu", "4a", 0, 0, 0], ["S", "4c", 0, 0.9159, 0.25], ["S", "8f", 0, 0.3599, 0.5615]]}}, "notes_on_the_results": {"notes": ["Through its 8 S, La shares faces with 2 La, edges with 4 La and 6 Lu, and corners with 4 Lu. Through its 6 S, Lu shares edges with 6 La and 2 Lu, and corners with 4 La and 2 Lu (Lu–S–Lu 133°).", "Another structure of this formula, one from the Materials Project in space group Pnma, lies 4 meV per atom above the crystal, which counts as a tie, and its volume is about 3% larger.", "The relaxed crystal is itself among the listed phases, one built by analogy with a form of PrLuS₃.", "No moments survive from a start with parallel spins.", "The band gap is indirect, from Γ to the zone-boundary point k = (0, 1, 0). The least direct gap lies at a point near k = (0, 0.71, 0). Here k is in the reciprocal axes of the conventional cell.", "At its size, the gap in r²SCAN is typically 20 to 40% too narrow, by our tests, and can be under half the real one."]}, "run_times": {"relaxation_and_ground_state": ["The learned potential PET-MAD, first guess at the structure, which DFT may not use (10 atoms): 23 s on 4 vCPUs (AMD EPYC).", "r²SCAN single point, 2 runs (10 atoms): 8 s (48 k-points, spin-polarised) and 13 s (160 k-points) on 4 vCPUs (AMD EPYC).", "r²SCAN relaxation (10 atoms, 48 k-points, 5 steps): 14 s on 4 vCPUs (AMD EPYC).", "r²SCAN single point with band energies, 3 runs (10 atoms, 48 k-points): from 8 s (bands at 14 k-points) to 19 s (bands at 82 k-points) on 4 vCPUs (AMD EPYC), summing to 36 s.", "Together these used 6.3 vCPU-minutes."]}}